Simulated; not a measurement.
{"formula": "Zr9Mo4O3", "space_group": "P6_3/mmc", "property": "lattice thermal conductivity", "of": {"temperature_K": 600}, "method": {"name": "the phonons' Boltzmann equation with three-phonon, four-phonon and isotope scattering but none by electrons, and wave-like tunnelling between branches, on forces from r²SCAN", "program": "The DFT code, phono3py 4.13 and FourPhonon 1.3, with our own scripts for the force constants", "known_error": "In our test on six metals, against the lattice's part in published calculations that have the electrons' scattering, three came within 15% and three were about 2 to 4 times too high, and four carbides and nitrides that we checked for their high values were 4 to 9 times too high."}, "notes": ["The crystal is taken as perfectly ordered, and any mixing of its elements on one kind of site, as in a solid solution, would usually lower the conductivity, and greatly if their masses differ widely.", "The conductivity is a mean over directions, for the perfect lattice as it is at 0 K, whether or not that survives to this temperature.", "The force constants were fitted to the forces in 44 randomly displaced supercells, without the long-range forces of Born charges, which need a gap.", "In r²SCAN the crystal has no gap, or one of under 0.1 eV. Heat that electrons carry, which is most of a good metal's, is left out, and so is their scattering of phonons. In our test, InAs, InSb and black phosphorus, whose calculated gaps are under 0.1 eV, came within 13% of their measured conductivities. Cu, TiC and θ-TaN came within 15% of the lattice's part in published calculations that have that scattering, but W was 4 times as high. Al was about 2 to 3.5 times as high as published even without it. TiN, HfN, TaC and NbC, which were checked for their high values, were 4 to 9 times as high as published lattice parts.", "The strongest bonds set the cubic forces' share, which says little of a loosely held atom.", "The carriers' medians are weighted by the heat that each mode carries, and that of the free path needn't be the product of the other two. These medians follow whichever modes still carry the heat, so more scattering can raise them.", "Branches are counted from the lowest at each wavevector.", "The phonons' mesh has 175 wavevectors, and a listed mode's share of the heat is that of all its equivalent wavevectors together. The modes nearest Γ also stand for the longer waves that the mesh misses, so their shares, and those of the lowest frequencies, depend on the mesh.", "Tunnelling between branches is in the conductivity, and is left out of the shares of the heat and of the medians.", "The grains' walls are taken to scatter every phonon. The values by axis within one grain have the bulk crystal's tunnelling.", "An element's sites are numbered in the order in which the structure lists them.", "The heat capacity and the diffusivity too are the vibrations' alone.", "The supercells' electrons are smeared by 0.2 eV, which weakens any anomaly that comes from the Fermi surface.", "Wavevectors q are in the reciprocal axes of the conventional cell."], "caution": "Some of these results are doubtful; see the notes after them.", "values": {"conductivity_W_per_m_K": 4.9, "conductivity_by_axis_W_per_m_K": {"a": 4.4, "b": 4.4, "c": 5.9}, "isotopically_pure_conductivity_W_per_m_K": 5.1, "conductivity_in_100_nm_grains_W_per_m_K": 3.5, "conductivity_by_axis_within_one_100_nm_grain_W_per_m_K": {"a": 3.1, "b": 3.1, "c": 4.2}, "frequency_below_which_heat_is_carried_in_100_nm_grains_cm-1": {"50%": 80, "90%": 149}, "percent_of_heat_by_the_lowest_three_branches_in_100_nm_grains": 54, "lattice_thermal_diffusivity_mm2_per_s": 2.1, "isochoric_heat_capacity_MJ_per_m3_K": 2.34, "heat_carriers": {"median_free_path_nm": 31, "median_speed_km_per_s": 2.9, "median_lifetime_ps": 9.8, "percent_of_heat_capacity_that_carries_half_the_heat": 0.99}, "frequency_below_which_heat_is_carried_cm-1": {"50%": 60, "90%": 132}, "percent_of_heat_by_frequency_cm-1": {"0 to 40": 17, "40 to 60": 25, "60 to 80": 19, "80 to 100": 18, "100 to 120": 8, "120 to 140": 4, "140 to 160": 3, "160 to 180": 2, "over 180": 4}, "percent_of_heat_by_branch": {"1": 19, "2": 17, "3": 28, "4": 4, "5": 6, "6": 3, "7 to 96": 23}, "modes_that_carry_the_most_heat": [{"branch": 3, "at": "q = (1/5, 0, 1/7)", "equivalent_wavevectors": 12, "frequency_cm-1": 60, "speed_km_per_s": 5.4, "lifetime_ps": 17, "percent_of_heat": 9.4}, {"branch": 3, "at": "q = (1/5, 0, 0)", "equivalent_wavevectors": 6, "frequency_cm-1": 51, "speed_km_per_s": 5.6, "lifetime_ps": 20, "percent_of_heat": 7.1}, {"branch": 3, "at": "q = (0, 0, 1/7)", "equivalent_wavevectors": 2, "frequency_cm-1": 35, "speed_km_per_s": 6.0, "lifetime_ps": 44, "percent_of_heat": 3.7}, {"branch": 3, "at": "q = (1/5, 0, 2/7)", "equivalent_wavevectors": 12, "frequency_cm-1": 81, "speed_km_per_s": 4.9, "lifetime_ps": 10, "percent_of_heat": 3.4}, {"branch": 1, "at": "q = (1/5, 0, 0)", "equivalent_wavevectors": 6, "frequency_cm-1": 26, "speed_km_per_s": 2.9, "lifetime_ps": 33, "percent_of_heat": 3.3}, {"branch": 2, "at": "q = (1/5, 0, 1/7)", "equivalent_wavevectors": 12, "frequency_cm-1": 33, "speed_km_per_s": 3.1, "lifetime_ps": 17, "percent_of_heat": 3.1}, {"branch": 1, "at": "q = (1/5, 0, 2/7)", "equivalent_wavevectors": 12, "frequency_cm-1": 43, "speed_km_per_s": 2.9, "lifetime_ps": 16, "percent_of_heat": 2.0}, {"branch": 2, "at": "q = (1/5, 0, 2/7)", "equivalent_wavevectors": 12, "frequency_cm-1": 45, "speed_km_per_s": 3.0, "lifetime_ps": 14, "percent_of_heat": 1.8}], "heat_capacity_weighted_anharmonic_linewidth_percent_of_frequency": 1.8, "cubic_forces_at_classical_thermal_displacements_percent_of_harmonic": 17, "four_phonon_percent_of_heat_carrying_phonons_scattering": 4, "tunnelling_percent_of_conductivity": 8}, "structure": {"cell": {"a": 8.654, "c": 8.493}, "sites": [["Zr", "6h", 0.4539, 0.9078, 0.25], ["Zr", "12k", 0.2052, 0.4104, 0.562], ["Mo", "2a", 0, 0, 0], ["Mo", "6h", 0.1077, 0.2154, 0.25], ["O", "6g", 0.5, 0, 0]], "relaxed_in": "r²SCAN", "starting_structure": "a calculated one from the Materials Cloud three-dimensional crystals database, as copied in the data set Massive Atomic Diversity"}, "ground_state": {"method": "r²SCAN", "program": "dft", "energy_above_hull_meV_per_atom": 0, "magnetic_order": "none"}, "notes_on_the_results": {"notes": ["Its phonons live so long that scattering by electrons, which is left out, may well dominate. So the conductivity may be several times too high, and fall too fast with temperature.", "The conductivity would be 4% higher without four-phonon scattering, and unchanged in the relaxation-time approximation.", "Our own correction for the longest sound waves, which phono3py's mesh samples poorly, gives 12% of the conductivity.", "Tunnelling isn't calculated again for the mean values without four-phonon scattering, with one isotope of each element and in grains, but is held at 0.37 W/(m K).", "By the fitted force constants, the lowest optical mode at Γ is 94 cm⁻¹, moving the atoms mostly perpendicular to c, with 86% of its kinetic energy on Zr (85% on Zr2) and 12% on Mo (11% on Mo1); and the lowest mode of the waves that double the cell, at A, is 57 cm⁻¹, moving the atoms mostly perpendicular to c, with 66% of its kinetic energy on Zr (51% on Zr2 and 15% on Zr1) and 31% on Mo (21% on Mo2).", "A separate calculation of its harmonic spectrum, by frozen waves, found no imaginary mode at its own wavevectors."]}, "run_times": {"this_property": ["Drawing of randomly displaced supercells: 2 s on 4 vCPUs (AMD EPYC).", "r²SCAN single point, 48 runs: from 46 s (96 atoms, 12 k-points) to 6.1 min (160 atoms, 12 k-points) on 16 vCPUs, summing to 1.9 h.", "phono3py and FourPhonon, phonon Boltzmann transport with three-phonon scattering and randomly sampled four-phonon processes, after a fit of force constants to given forces (32 atoms, 175 three-phonon q-points): 2.9 min on 16 vCPUs (Intel Xeon).", "Together these used 31 vCPU-hours."]}}